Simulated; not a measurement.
{"formula": "C16H15N3O6", "space_group": "P1", "property": "spin–orbit splittings at the band edges", "method": {"name": "r²SCAN with spin–orbit coupling", "program": "dft", "known_error": "In our tests on 11 semiconductors with no atom heavier than tellurium, r²SCAN's split-off energies were typically 5% under the measured ones (in Carrier and Wei, arXiv:cond-mat/0403409), while its gaps are usually too narrow, and its spin splittings have had only one test against measurement (Sakano et al., arXiv:1205.3005)."}, "notes": ["The bands, and so the gap, were made self-consistent with spin–orbit coupling, with no atom moved.", "Coordinates of k are in the reciprocal axes of the conventional cell."], "caution": "The crystal's structure or ground state is in some doubt; see the notes after the results.", "structure": {"cell": {"a": 4.638, "b": 7.862, "c": 9.889, "alpha": 81.68, "beta": 82.4, "gamma": 75.78}, "sites": [["C", "1a", 0, 0, 0], ["C", "1a", -0.0025, 0.7319, 0.1658], ["C", "1a", 0.0846, 0.8967, 0.1216], ["C", "1a", 0.4848, 0.851, 0.7382], ["C", "1a", 0.501, 0.1203, 0.5812], ["C", "1a", 0.5193, 0.5665, 0.8857], ["C", "1a", 0.5882, 0.7309, 0.8597], ["C", "1a", 0.6154, 0.4529, 0.0009], ["C", "1a", 0.7336, 0.0621, 0.4626], ["C", "1a", 0.7575, 0.0616, 0.7896], ["C", "1a", 0.7513, 0.7839, 0.9501], ["C", "1a", 0.7712, 0.5038, 0.0922], ["C", "1a", 0.8331, 0.9484, 0.9164], ["C", "1a", 0.8372, 0.6719, 0.0715], ["C", "1a", 0.9575, 0.5027, 0.3735], ["C", "1a", 0.9778, 0.5291, 0.5209], ["H", "1a", 0.0686, 0.1232, 0.9715], ["H", "1a", 0.0998, 0.3749, 0.3498], ["H", "1a", 0.1975, 0.6978, 0.3349], ["H", "1a", 0.2666, 0.6382, 0.5878], ["H", "1a", 0.2814, 0.1094, 0.5622], ["H", "1a", 0.3956, 0.5267, 0.815], ["H", "1a", 0.4924, 0.2559, 0.5958], ["H", "1a", 0.5396, 0.141, 0.2923], ["H", "1a", 0.5669, 0.3232, 0.0202], ["H", "1a", 0.7362, 0.9266, 0.4472], ["H", "1a", 0.7272, 0.505, 0.3603], ["H", "1a", 0.8137, 0.649, 0.5464], ["H", "1a", 0.8442, 0.4087, 0.1782], ["H", "1a", 0.955, 0.0632, 0.4879], ["H", "1a", 0.923, 0.4169, 0.5896], ["O", "1a", 0.2729, 0.5446, 0.5322], ["O", "1a", 0.305, 0.1147, 0.1588], ["O", "1a", 0.3197, 0.817, 0.663], ["O", "1a", 0.3559, 0.8801, 0.3055], ["O", "1a", 0.6788, 0.1783, 0.3406], ["O", "1a", 0.8417, 0.1984, 0.7537], ["N", "1a", 0.0628, 0.6454, 0.287], ["N", "1a", 0.2541, 0.9666, 0.199], ["N", "1a", 0.5782, 0.0075, 0.7089]], "relaxed_in": "r²SCAN+rVV10", "starting_structure": "a measured one from the Crystallography Open Database"}, "values": {"r²SCAN_gap_without_the_coupling_eV": 1.97, "r²SCAN_gap_with_the_coupling_eV": 1.97, "valence_top_at": "zone-boundary point k = (0, 0.5, 0)", "conduction_bottom_at": "zone-boundary point k = (0.5, 0, 0.5)", "valence_spin_splitting_meV": 0, "valence_spin_splitting_coefficient_α_eV_Å": "under 0.05", "conduction_spin_splitting_meV": 0, "conduction_spin_splitting_coefficient_α_eV_Å": "under 0.05"}, "ground_state": {"method": "r²SCAN+rVV10", "program": "dft", "energy_above_hull_meV_per_atom": 278, "magnetic_order": "none"}, "notes_on_the_results": {"notes": ["Without the coupling, neither edge is a threefold level that lies clear of the other bands, so no split-off energy is given.", "Spins at the valence edge: the band's two branches lie within 1 meV of each other. Near the zone-boundary point k = (0, 0.5, 0) they have no splitting that is linear in k, or one with a coefficient under 0.05 eV Å.", "Spins at the conduction edge: the band's two branches lie within 1 meV of each other. Near the zone-boundary point k = (0.5, 0, 0.5) they have no splitting that is linear in k, or one with a coefficient under 0.05 eV Å.", "The remaining notes are on the crystal's structure and ground state.", "In our tests on crystals of molecules, so narrow a gap in r²SCAN+rVV10 was typically 25 to 40% narrower than HSE06's, which may itself be too narrow."]}, "run_times": {"this_property": ["r²SCAN single point, 2 runs (40 atoms): 8 s (30 k-points) and 22 s (120 k-points) on 16 vCPUs (AMD EPYC).", "r²SCAN single point with band energies, 3 runs (40 atoms, 30 k-points): from 10 s (bands at 138 k-points) to 25 s (bands at 75 k-points) on 16 vCPUs (AMD EPYC), summing to 45 s.", "r²SCAN+SOC single point with band energies (40 atoms, 30 k-points, with a search for the band edges over many further k-points): 71 s on 16 vCPUs (AMD EPYC).", "Together these used 39 vCPU-minutes."]}}